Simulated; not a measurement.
{"formula": "PbY3O6", "space_group": "R-3", "property": "Bader charges", "method": {"name": "r²SCAN, with Bader's analysis of the density", "program": "our DFT code", "known_error": "In our tests on over 100 crystals, our DFT code's and VASP's mean charges of an element differed by 0.01 e in the median, and by about 0.3 e at most, in perchlorates, where our DFT code's match a calculation with all the electrons."}, "notes": ["Sites are numbered by element in the order of the structure's list, and are given only where an element's atoms differ by 0.05 e or more.", "A Bader charge is not an oxidation state: in a salt it's usually smaller, and in an alloy it also counts how the atoms share the space.", "Our own script averages the atoms' charges, and gives any maximum of the density on a bond between two like atoms of a non-metal or metalloid to those atoms.", "The values leave out spin–orbit coupling.", "The remaining notes are on the crystal's structure and ground state.", "The gap in r²SCAN is typically 20 to 30% too narrow, by our tests."], "structure": {"cell": {"a": 9.773, "c": 11.181}, "sites": [["Pb", "3a", 0, 0, 0], ["Pb", "3b", 0, 0, 0.5], ["Y", "18f", 0.0412, 0.2667, 0.2074], ["O", "18f", 0.0288, 0.2432, 0.4031], ["O", "18f", 0.0308, 0.1839, 0.8744]], "relaxed_in": "r²SCAN", "starting_structure": "a calculated one from the Alexandria database"}, "values": {"mean_charges_e": {"Pb": 1.69, "Y": 2.22, "O": -1.39}, "charges_of_unlike_sites_e": {"Pb1": 2.07, "Pb2": 1.31, "O1": -1.42, "O2": -1.36}, "mean_basin_volumes_Å3": {"Pb": 17.9, "Y": 13.3, "O": 16.1}}, "ground_state": {"method": "r²SCAN", "program": "our DFT code", "energy_above_hull_meV_per_atom": 61, "magnetic_order": "none"}, "run_times": {"this_property": ["Our DFT code, r²SCAN single point with Bader charges (20 atoms, 128 k-points): 10 s on 16 vCPUs (Intel Xeon)."]}}